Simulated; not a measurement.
{"formula": "VSiO(PO4)2", "space_group": "P4/ncc", "property": "magnetic ordering temperature, exchange couplings and magnons", "method": {"name": "r²SCAN+U (U = 1 eV on V) fit to collinear orders' energies, with a classical Monte Carlo", "program": "The DFT code and UppASD 6.0.2", "known_error": "On oxides and fluorides with a U it was mostly too low, and came within a quarter of the measured ordering temperature for 7 of 9 in our first test but only 1 of 11 in a second, where it gave 0.1 to 2 times the measured one, and it was far too high for a ferromagnetic iodide."}, "notes": ["These values belong to the calculated collinear order, which may well not be the real one, and another order would have others.", "The couplings are from the energies of collinear orders, with the relaxed crystal held. 11 runs were made, in cells of up to 104 atoms. The k-meshes have 8 to 27 points.", "The magnons are from linear spin-wave theory without anisotropy.", "The Curie–Weiss temperature is much rougher than an ordering temperature, and can have the wrong sign where couplings compete.", "A coupling's neighbours are the number of such pairs that an atom of its first site has, on average.", "With the same couplings, quantum spins S would have mean-field and Curie–Weiss temperatures (S + 1)/S times as large as these classical ones.", "With a U the couplings and magnons may still be too strong. Classical spins order too low, which can hide that in the temperature.", "The remaining notes are on the crystal's structure and ground state.", "r²SCAN+U can choose the wrong magnetic order, or give one to a crystal that really has none.", "A U can give moments to a compound with one d electron that really has none, as it does the metal SrVO₃, and VO₂, whose ions really pair."], "caution": "The crystal's structure or ground state is in some doubt; see the notes after the results.", "structure": {"origin_choice": 2, "cell": {"a": 8.739, "c": 8.151}, "sites": [["V", "4c", 0.25, 0.25, 0.1445], ["Si", "4b", 0.75, 0.25, 0], ["P", "8f", 0.0706, 0.9294, 0.25], ["O", "4c", 0.25, 0.25, 0.4489], ["O", "16g", 0.0886, 0.0963, 0.6902], ["O", "16g", 0.1094, 0.6905, 0.6115]], "relaxed_in": "r²SCAN+U (U = 1 eV on V)", "starting_structure": "a measured one from the Crystallography Open Database"}, "values": {"neel_temperature_K": 1.3, "mean_field_temperature_K": 1.8, "curie_weiss_temperature_K": -0.46, "model_keeps_the_order": true, "magnon_bandwidth_meV": 1.3, "fastest_magnon_speed_km_per_s": 0.39, "slowest_magnon_speed_km_per_s": 0.29, "mean_spins_with_what_they_induce_μB": {"V": 1.0}, "chief_couplings": [{"pair": "V–V", "distance_Å": 4.08, "neighbours": 2, "spins": "parallel", "J_meV": 0.09}, {"pair": "V–V", "distance_Å": 6.41, "neighbours": 4, "spins": "opposed", "J_meV": -0.07}, {"pair": "V–V", "distance_Å": 6.61, "neighbours": 4, "spins": "opposed", "J_meV": 0.0}]}, "ground_state": {"method": "r²SCAN+U", "program": "dft", "energy_above_hull_meV_per_atom": 6, "magnetic_order": "antiferromagnetic", "kind_of_order_is_decided_in_this_method": false}, "notes_on_the_results": {"notes": ["They are fitted to E = −Σ J e·e over pairs of unit vectors, so a positive J favours parallel spins. There are 4 couplings, out to 8.2 Å, which take in those of longer bonds. Of the couplings, 1 is too small to tell from none, and taken as none. The fit misses the energies by 0.00 meV per spin, where those energies span 0.47 meV per spin.", "All of one atom's couplings add up to: V +0.47 meV. In such a sum each counts as positive where it favours this order. In the model, parallel spins lie 0.30 meV per spin above this order, with the structure held.", "In the model this order is stable against every small turn, so no spiral, canting or other order lies lower.", "The remaining notes are on the crystal's structure and ground state.", "The magnetic order is undecided, since the lowest states are too close to rank with confidence.", "The gap depends on the order: in r²SCAN+U and on the same k-points, another state, with a net moment of 1.0 μB per formula unit, has a gap that is 0.11 eV narrower."]}, "run_times": {"this_property": ["r²SCAN+U single point, 11 runs (spin-polarised): from 14 s (52 atoms, 3×3×3 k-mesh) to 38 s (104 atoms, 8 k-points) on 16 vCPUs (AMD EPYC), summing to 4.9 min.", "UppASD, classical Heisenberg Monte Carlo temperature scan with the model's ground state and spin waves (4 spins and 20 couplings per cell, supercells of some thousands of spins): 26 s on 16 vCPUs (AMD EPYC).", "Together these used 86 vCPU-minutes."]}}